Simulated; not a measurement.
{"formula": "Fe2NiSi", "space_group": "I4/mmm", "property": "electric field gradients and quadrupole couplings", "method": {"name": "r²SCAN", "program": "our DFT code", "known_error": "In our tests on 74 crystals, none a known magnet or with a U, 83 quadrupole couplings lay typically 10% from the measured ones, but small ones can be far off, and in four salts with nearly degenerate d orbitals Fe's Mössbauer splittings were mostly 1.6 to 3 times too large."}, "notes": ["The gradients are for atoms at rest. Vzz is the tensor's principal value of largest size. A coupling is the size of eQVzz/h, for the isotope's tabulated quadrupole moment Q (Stone, IAEA, INDC(NDS)-0833, 2021).", "The gradient at Ni is less sure than the known error says. In our repeats of gradients over 0.3 × 10²¹ V/m² that passed our other checks, our DFT code's and VASP's sizes differed by over a quarter at 17 of 48 sites of Ni and 12 of 44 of Ir, against 4% of all others.", "The gradients are those of the magnetic state, whose order, uneven filling of the orbitals or slight distortion can give a site a gradient or an asymmetry that the structure's symmetry forbids. Where it makes a site's atoms differ, the largest is given. An NQR line leaves out the hyperfine field of that order, which would split it.", "The remaining notes are on the crystal's structure and ground state.", "r²SCAN puts the magnetic metals Cr, Fe and Co too low in energy beside many of their compounds, so one that has been made can seem unstable, most of all where that element is among its competing phases.", "r²SCAN can give a metal moments that are too large, or that the real one lacks, and can choose the wrong order."], "caution": "Some of these results are doubtful; see the notes after them.", "structure": {"cell": {"a": 3.438, "c": 7.519}, "sites": [["Fe", "4d", 0, 0.5, 0.25], ["Ni", "2a", 0, 0, 0], ["Si", "2b", 0, 0, 0.5]], "relaxed_in": "r²SCAN", "starting_structure": "a calculated one from the Alexandria database"}, "values": {"sites": {"Fe": {"Vzz_1e21_V_per_m2": 3.19, "asymmetry": 0.0}, "Ni": {"Vzz_1e21_V_per_m2": -4.7, "asymmetry": 0.0, "Vzz_axis": "along c", "isotope": "61Ni", "quadrupole_coupling_size_MHz": 18.4, "highest_NQR_line_MHz": 9.2}, "Si": {"Vzz_1e21_V_per_m2": -0.82, "asymmetry": 0.0}}}, "ground_state": {"method": "r²SCAN", "program": "our DFT code", "energy_above_hull_meV_per_atom": 31, "magnetic_order": "ferromagnetic"}, "notes_on_the_results": {"notes": ["By Löwdin's projections, Ni's d orbitals hold 8.86 electrons, and dxy + dx²−y² − (dxz + dyz)/2 − dz² is −0.04, with z along the axis of Vzz. These counts move charge from anions to cations, so they compare only between sites with like neighbours, and to about 0.03 electron. A positive imbalance makes Vzz more positive, but uneven p orbitals, which aren't counted, often outweigh it.", "At Fe and Si, a coarser mesh of k-points may change the gradient by up to a quarter, or by 0.04 × 10²¹ V/m² where it is small.", "The remaining notes are on the crystal's structure and ground state.", "Another structure of this formula, one from the Materials Project in space group F-43m, lies 18 meV per atom below the crystal."]}, "run_times": {"this_property": ["Our DFT code, r²SCAN single point with electric field gradients, 2 runs (4 atoms, spin-polarised): 34 s (9,216 k-points) and 65 s (23,328 k-points) on 16 vCPUs (Intel Xeon).", "Our DFT code, r²SCAN single point (4 atoms, 4,800 k-points, spin-polarised): 88 s on 4 vCPUs (Intel Xeon).", "Together these used 32 vCPU-minutes."]}}